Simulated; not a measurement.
{"formula": "V4(P4O13)(PO4)(P2O7)", "space_group": "P-1", "property": "effective masses", "method": {"name": "r²SCAN+U without spin–orbit coupling or phonons, as the bare bands' conductivity masses, averaged over each edge's carriers at 300 K", "program": "The DFT code and BoltzTraP2 26.3.1"}, "notes": ["A carrier's mass is the harmonic mean over directions.", "The distance to the next band is the least at one k-point, among the states within 0.1 eV of the edge.", "A density-of-states mass is that of one band with both spins which would hold as many carriers.", "The moments are held in their order, which a real crystal may have lost at 300 K. Another order, even of nearly the same energy, can halve or double a heavy mass.", "Values are capped at 50 mₑ. A heavier mass is only rough, and the interpolation's noise can make it far too light.", "These masses can depend strongly on the U, and with the same U two codes differed by a quarter in one of our tests. Real carriers in such a crystal may hop as small polarons, which are left out.", "Coordinates of k are in the reciprocal axes of the conventional cell.", "The remaining notes are on the crystal's structure and ground state.", "In our tests on oxides, the gap in r²SCAN with a U missed measured ones by 0.5 eV on average, and was about as often too wide as too narrow.", "r²SCAN+U can choose the wrong magnetic order, or give one to a crystal that really has none."], "caution": "Some of these results are doubtful; see the notes after them.", "structure": {"cell": {"a": 10.077, "b": 10.265, "c": 10.692, "alpha": 109.04, "beta": 111.67, "gamma": 104.75}, "sites": [["V", "2i", 0, 0.3942, 0.2416], ["V", "2i", 0.0135, 0.1608, 0.3872], ["V", "2i", 0.4869, 0.3303, 0.9123], ["V", "2i", 0.4972, 0.1101, 0.4227], ["P", "2i", 0.2295, 0.6746, 0.6126], ["P", "2i", 0.2389, 0.4678, 0.7432], ["P", "2i", 0.2485, 0.1113, 0.9762], ["P", "2i", 0.2528, 0.0432, 0.5534], ["P", "2i", 0.2732, 0.2808, 0.2709], ["P", "2i", 0.3045, 0.5602, 0.2405], ["P", "2i", 0.3101, 0.8803, 0.0627], ["O", "2i", 0.1056, 0.0026, 0.827], ["O", "2i", 0.1145, 0.7107, 0.6686], ["O", "2i", 0.1254, 0.4857, 0.1735], ["O", "2i", 0.1309, 0.5086, 0.8029], ["O", "2i", 0.1324, 0.778, 0.9451], ["O", "2i", 0.138, 0.2853, 0.3033], ["O", "2i", 0.1344, 0.5552, 0.4454], ["O", "2i", 0.138, 0.9167, 0.5554], ["O", "2i", 0.1521, 0.3227, 0.5996], ["O", "2i", 0.1614, 0.0759, 0.4263], ["O", "2i", 0.1873, 0.1624, 0.0953], ["O", "2i", 0.3126, 0.6004, 0.7084], ["O", "2i", 0.3362, 0.9387, 0.2228], ["O", "2i", 0.3479, 0.1842, 0.7081], ["O", "2i", 0.3504, 0.0268, 0.0331], ["O", "2i", 0.3474, 0.5682, 0.1229], ["O", "2i", 0.3517, 0.2543, 0.9906], ["O", "2i", 0.361, 0.8138, 0.6523], ["O", "2i", 0.365, 0.4421, 0.2914], ["O", "2i", 0.3753, 0.998, 0.5129], ["O", "2i", 0.3819, 0.4794, 0.8725], ["O", "2i", 0.3813, 0.7086, 0.3814], ["O", "2i", 0.3863, 0.2398, 0.3651], ["O", "2i", 0.4109, 0.8046, 0.032]], "relaxed_in": "r²SCAN+U (U = 1 eV on V)", "starting_structure": "a calculated one from the Materials Project"}, "values": {"electron_mass_mₑ": "over 50", "electron_masses_by_direction_mₑ": {"at 15° from the normal to the bc plane": "over 50", "at 5° from c": "over 50", "at 11° from the normal to the ac plane": "over 50"}, "electron_density_of_states_mass_mₑ": 10, "effective_density_of_conduction_states_at_300_K_per_cm3": 8.2e+20, "conduction_bottom_at": "zone-boundary point k = (0.5, −0.5, 0)", "distance_to_the_next_conduction_band_of_its_spin_eV": 0.09, "distance_to_the_conduction_bottom_of_the_other_spin_eV": 1.15, "hole_mass_mₑ": 44, "hole_masses_by_direction_mₑ": {"at 9° from the normal to the bc plane": 28, "at 17° from the normal to the ac plane": "over 50", "at 3° from c": "over 50"}, "hole_density_of_states_mass_mₑ": 8.7, "effective_density_of_valence_states_at_300_K_per_cm3": 6.4e+20, "valence_top_at": "zone-boundary point k = (0.5, −0.5, 0)", "distance_to_the_next_valence_band_of_its_spin_eV": 0.0, "distance_to_the_valence_top_of_the_other_spin_eV": 1.73}, "ground_state": {"method": "r²SCAN+U", "program": "dft", "energy_above_hull_meV_per_atom": 8, "magnetic_order": "ferromagnetic", "kind_of_order_is_decided_in_this_method": false}, "notes_on_the_results": {"notes": ["Electrons, whose edge lies at the zone-boundary point k = (0.5, −0.5, 0): 140 mₑ at 15° from the normal to the bc plane, 200 at 5° from c and 570 at 11° from the normal to the ac plane, with a harmonic mean of 220. Their density-of-states mass, that of one band with both spins which would hold as many carriers as all their valleys do, is 10.2 mₑ. At the edge's own wavevector, the next band of its spin lies 0.12 eV higher. Among the states within 0.1 eV of the edge, that vertical distance falls to about 0.09 eV. The other spin's edge lies about 1.15 eV higher.", "Holes, whose edge lies at the zone-boundary point k = (0.5, −0.5, 0): 28.3 mₑ at 9° from the normal to the bc plane, 53 at 17° from the normal to the ac plane and 74 at 3° from c, with a harmonic mean of 44.3. Their density-of-states mass, that of one band with both spins which would hold as many carriers as all their valleys do, is 8.70 mₑ. At the edge's own wavevector, the next band of its spin lies 0.09 eV lower. Among the states within 0.1 eV of the edge, that vertical distance falls to zero. The other spin's edge lies about 1.73 eV lower.", "HSE06 puts the conduction bottom at zone-boundary point k = (0.5, 0, 0), so the electrons' masses may differ from these.", "HSE06 puts the valence top at zone-boundary point k = (0.5, 0, 0), so the holes' masses may differ from these.", "The gap of these bands, 0.29 eV, is well under HSE06's, 1.51, but HSE06 can overstate the gaps of such compounds, so either may be the nearer.", "The real crystal may be a metal, without these band edges.", "The remaining notes are on the crystal's structure and ground state.", "The magnetic order is undecided, since the lowest states are too close to rank with confidence."], "on_the_method": {"known_error": "We have no test on magnets or on bands as narrow as its electrons' and holes', whose masses depend strongly on the functional and the U, and whose real carriers often hop as small polarons."}}, "run_times": {"this_property": ["r²SCAN+U single point with band energies, 8 runs (70 atoms, 48 k-points, spin-polarised): from 2.8 min (bands at 1 k-point) to 17 min (bands at 160 k-points) on 16 vCPUs, summing to 68 min.", "BoltzTraP2, band interpolation and Boltzmann transport (70 atoms, 15 bands, 158 irreducible k-points): 5 s on 4 vCPUs (AMD EPYC).", "Together these used 18 vCPU-hours."]}}